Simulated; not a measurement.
{"formula": "MnFeIr2", "space_group": "P4/mmm", "property": "magnetic moments under pressure", "method": {"name": "r²SCAN, from cells of slightly less and more volume with the shape and atoms relaxed, at 0 K", "program": "dft", "known_error": "In our tests of r²SCAN on three strongly magnetic metals, the net moment's fall with pressure was within 12% of the measured one in two of them, but three times too small in YFe₂, and in 29 crystals whose d ln m/d ln V was 1 or more, another meta-GGA found no magnetic order in half, and typically differed by a factor of two in the rest."}, "notes": ["The values leave out spin–orbit coupling.", "The remaining notes are on the crystal's structure and ground state.", "r²SCAN puts the magnetic metals Cr, Fe and Co too low in energy beside many of their compounds, so one that has been made can seem unstable, most of all where that element is among its competing phases.", "r²SCAN can give a metal moments that are too large, or that the real one lacks, and can choose the wrong order."], "structure": {"cell": {"a": 3.908, "c": 3.54}, "sites": [["Mn", "1a", 0, 0, 0], ["Fe", "1c", 0.5, 0.5, 0], ["Ir", "2e", 0, 0.5, 0.5]], "relaxed_in": "r²SCAN", "starting_structure": "a calculated one from the Alexandria database"}, "values": {"log_moment_slope_with_log_volume": 0.95, "hydrostatic_bulk_modulus_GPa": 232}, "ground_state": {"method": "r²SCAN", "program": "dft", "energy_above_hull_meV_per_atom": 43, "magnetic_order": "ferrimagnetic"}, "notes_on_the_results": {"notes": ["With 2% less and more volume (steps of 0.02 in ln V), and the shape and atoms relaxed, in the same magnetic order, the pressure changes by +4.85 and −4.43 GPa, which is a bulk modulus of 232 GPa. Each 1% of volume changes a by 0.36% and c by 0.29%.", "The integral of the spin density's size, which is 1.98 μB per atom, changes by −1.96% when squeezed and by +1.84% when stretched, so d ln m/d ln V is 0.95. The net moment changes by −0.014 and +0.009 μB per formula unit."]}, "run_times": {"this_property": ["r²SCAN relaxation in a fixed cell, 7 runs (4 atoms, 3,744 k-points, spin-polarised, 1 step): 10 to 13 s each on 16 vCPUs (AMD EPYC), summing to 80 s."]}}